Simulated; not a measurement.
{"formula": "Bi4Ti3O12", "space_group": "Aea2", "property": "orbital make-up of the electronic states", "method": {"name": "r²SCAN, with Löwdin's projections of the states", "program": "our DFT code", "known_error": "In our tests on 61 crystals, our DFT code and VASP agreed within 0.05 eV on a centre and 1 point on a share nine times in ten, but another choice of orbitals often changes a share by 10 to 60% of itself, and typically moves a centre by 0.1 eV, or by 0.3 for an early metal's d and 0.7 for a metal's p."}, "notes": ["Our DFT code projects the states on free atoms' orbitals, made orthogonal by Löwdin's method, and our own script averages over energy, so counts and shares are approximate.", "A shell's centre is the mean energy of the middle 80% of its filled states, over all its element's atoms, and its marks are the means around their 10% and 90% points. Its count includes its share of the bonds, so a formally empty shell has one too.", "What a shell has below the lowest energy that is counted, as in the 2s bands of N, O and F, is left out, so its count can be short.", "Energies are from the valence-band top, and states are counted down to −12 eV, or −17 for Bi 6s. A shell may have gaps between its marks, so its centre is a mean and needn't be a level. Weight in a distant band can pull a mark far out, and the centre too.", "The shares of the highest filled and the lowest empty state are means over any states that are degenerate with them. Those within 0.3 eV can differ, since a flatter band nearby can outweigh that state.", "The rest of the states lies in shells that aren't named, such as most elements' outer s, or in no orbital, as between the atoms. Most metals' empty p shells aren't projected on, so their neighbours' counts and shares take in part of that weight.", "These states are calculated without spin–orbit coupling, which would split Bi 6p.", "The remaining notes are on the crystal's structure and ground state.", "A crystal with this formula and space group has been made, but this one began from another, predicted structure, and needn't have the same arrangement of atoms.", "With spin–orbit coupling a gap in r²SCAN is usually too narrow, so it needn't be nearer the real one than the gap without."], "caution": "The crystal's structure or ground state is in some doubt; see the notes after the results.", "structure": {"cell": {"a": 33.117, "b": 5.445, "c": 5.529}, "sites": [["Bi", "8b", 0.0666, 0.0444, 0], ["Bi", "8b", 0.2118, 0.0064, -0.0339], ["Ti", "4a", 0, 0, 0.5583], ["Ti", "8b", 0.1282, 0.0225, 0.5563], ["O", "8b", 0.0044, 0.2405, 0.8502], ["O", "8b", 0.059, 0.4882, 0.1071], ["O", "8b", 0.1158, 0.2561, 0.834], ["O", "8b", 0.1177, 0.2716, 0.3357], ["O", "8b", 0.1814, 0.018, 0.5746], ["O", "8b", 0.2501, 0.2591, 0.7593]], "relaxed_in": "r²SCAN", "starting_structure": "a calculated one from the Open Quantum Materials Database"}, "values": {"filled_shells": {"Bi 6s": {"electrons_per_atom": 1.8, "centre_eV": -8.2, "lower_mark_eV": -9.8, "upper_mark_eV": -1.3}, "Bi 6p": {"electrons_per_atom": 1.3, "centre_eV": -3.57, "lower_mark_eV": -5.0, "upper_mark_eV": -1.3}, "Ti 3d": {"electrons_per_atom": 2.0, "centre_eV": -3.19, "lower_mark_eV": -4.8, "upper_mark_eV": -1.4}, "O 2p": {"electrons_per_atom": 4.9, "centre_eV": -2.47, "lower_mark_eV": -4.7, "upper_mark_eV": -0.8}}, "shares_within_0.3_eV_of_the_valence_band_top_percent": {"O 2p": 96, "Bi 6s": 1, "Ti 3d": 1, "Bi 6p": 1, "the rest": 1}, "shares_within_0.3_eV_of_the_conduction_band_bottom_percent": {"Ti 3d": 86, "O 2p": 7, "Bi 6p": 4, "the rest": 2}, "shares_of_the_highest_filled_state_percent": {"O 2p": 96, "Ti 3d": 1, "Bi 6p": 1, "Bi 6s": 1, "the rest": 1}, "shares_of_the_lowest_empty_state_percent": {"Ti 3d": 93, "O 2p": 6, "Bi 6p": 1, "the rest": 1}}, "ground_state": {"method": "r²SCAN", "program": "our DFT code", "energy_above_hull_meV_per_atom": 14, "magnetic_order": "none"}, "notes_on_the_results": {"notes": ["The remaining notes are on the crystal's structure and ground state.", "The crystal's relaxation moved far from the starting structure.", "The crystal lies 14 meV per atom above another structure of this formula, one from the Materials Project in space group Pc.", "The ground state's band edges weren't searched for again with spin–orbit coupling, so its gap with that may be too wide.", "Without spin–orbit coupling, a wide gap in r²SCAN of an oxide of Bi is typically within about 10% of the measured edge of absorption."]}, "run_times": {"this_property": ["Our DFT code, r²SCAN single point with density of states (38 atoms, 147 k-points, 588-point k-mesh for the density of states): 6.6 min on 16 vCPUs (Intel Xeon)."]}}